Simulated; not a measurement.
{"step": "SiH3N(CH3)2* → N(CH3)2* + SiH3*", "face": "C54-TiSi₂(131)", "about": "Part of a network of reactions for the thermal atomic layer deposition of TiSi2 on itself. The slab was cut from the crystal at rev-vdW-DF2's lattice (a = 4.805, b = 8.267, c = 8.541 Å), and is 7.5 Å thick, with its lowest 50% of atoms held and Si and Ti outermost. In rev-vdW-DF2 its surface energy is 10% above that of the lowest face that was tried, (111), at chemical potentials midway between those of the film's equilibria with its two neighbouring solids. In rev-vdW-DF2's tests of this slab with Cl, CO and an adatom, a finer k-mesh than the energies' moved an energy of adsorption by up to 0.01 eV (0.8%), a wider cell (where the site was the same) by 0.008 eV (0.5%), and more held layers by 0.01 eV (0.7%), where the percentages are of those energies' mean size. By rev-vdW-DF2's static energies this ending would take up more Si even at the film's Si-poor limit, so a lone fragment here binds to a face that would probably be partly covered. The film is taken to be this form of the crystal, though it may grow in another, or be amorphous.", "method": "Plane-wave PAW DFT in our DFT code. rev-vdW-DF2 made the structures and vibrations, from starts that learned potentials proposed, and r²SCAN+rVV10, optB88-vdW and RPBE are single points on those structures. optB88-vdW is close kin to rev-vdW-DF2, so their agreement shows little, and RPBE has no dispersion, so it binds large fragments too weakly. A star marks what is adsorbed. Each fragment is alone in its cell on a clean face, where a film that grows is crowded and rough. Energies are electronic, with no zero-point energy unless they say so. The slab is Ti24Si48, with its lowest 36 atoms held, in a cell of 1.11 nm² by 25 Å, with a dipole correction. Its k-mesh is 2×2 shifted for structures and 3×3 shifted for energies, which are extrapolated from a Gaussian smearing of 0.2 eV. Each energy had a search for lower electronic states. rev-vdW-DF2's also tested for a magnet, and the other methods have spin only where it found one. Wavenumbers are with the slab held still, so by the reduced mass the stretch of a bond to one of its atoms is too low, by up to about half where that atom is much the lighter. Reactants and products are each at their lowest found, and apart, from runs that aren't among those timed here. For a metal complex that any cycle doses, a whole silane, H2, O2, O3 and N2O, that is only among the forms in which it lands from the gas. Free molecules and solids were relaxed in rev-vdW-DF2 too, in cells and meshes of their own, and each method has one cutoff for them and the slab. Atoms count as bonded within 1.22 times the sum of their covalent radii plus 0.1 Å, and hollows of different stacking aren't told apart.", "search": "The learned potential PET-MAD began 18 scans and 40 guesses with the bonds half made, and refined the lowest, which it also tried at 24 other places. Another learned potential climbed from 32 copies of the lowest tops. DFT tried 2 of the lowest paths, and a lower one may exist. Moves between sites and conformers are taken to be faster than the step. One calculator jumped between all these structures, which is the likely cause of any warning on its trajectory's energy.", "known_errors": ["Against 15 barriers of small molecules on Ru, Rh, Ir and NiAl, derived from measurements (three are those of functionals that match molecular beams, one of them RPBE), the mean absolute error was 0.41 eV (46% of the mean size) in rev-vdW-DF2, 0.50 (55%) in r²SCAN+rVV10, 0.35 (39%) in optB88-vdW and 0.16 (18%) in RPBE. On average rev-vdW-DF2 put the 7 from the gas 0.56 eV (77%) too low, the 5 splittings on the surface 0.29 eV (31%) too low and the 3 recombinations 0.28 eV (22%) too high. In rev-vdW-DF2, 29 differences between them of over 0.2 eV (0.87 on average) were 58% off, and 86% had the right sign. So rev-vdW-DF2 missed our pass mark (0.2 eV and 25%, with differences under 50% off and 85% right in sign). RPBE met it. Trends between faces are barely tested. No measured case had a halogen, a precursor or a large ligand, or was on Mo or a silicide.", "A random 162 steps were searched again on PET-MAD alone, about three times as hard and from another seed. In rev-vdW-DF2 its top was over 0.1 eV lower (about 14% of a typical barrier) in 24, and that much higher in 11. Only 10 of the lower ones were converged saddles that lead to the products, and those were at most 0.5 eV lower.", "As a test of the program alone, VASP made r²SCAN+rVV10 single points on the same structures for 1099 steps of smaller fragments without spin. Its barriers differed from our DFT code's by a mean 0.004 eV (0.6% of their mean size), and by at most 0.03."], "outcome": "The top is a saddle that was converged on DFT's forces, with a negative curvature along its mode. DFT relaxations from its two sides gave the structures before and after it. Those could stop at 0.05 eV/Å, so either may be a shelf and no true minimum.", "top_above_the_reactants_eV": {"rev-vdW-DF2": 0.11, "r²SCAN+rVV10": 0.13, "optB88-vdW": 0.06, "RPBE": 0.08, "range": "0.07 eV, of values near zero (0.07 eV without RPBE)"}, "top_above_the_free_molecule_eV": {"rev-vdW-DF2": -1.74, "r²SCAN+rVV10": -1.81, "optB88-vdW": -1.72, "RPBE": -0.55, "range": "1.26 eV, 87% of their mean size (0.09 eV without RPBE)", "signs": "agree"}, "reaction_energy_eV": {"rev-vdW-DF2": -0.54, "r²SCAN+rVV10": -0.56, "optB88-vdW": -0.54, "RPBE": -0.73, "range": "0.19 eV, 32% of their mean size (0.02 eV without RPBE)", "signs": "agree"}, "rates": {"about": "By transition-state theory, at kT/h over the highest in free energy of the top and the two sides, with no tunnelling, diffusion or count of equivalent paths. Where two fragments meet, a constant is per site, and is to be multiplied by both coverages. The adsorbate's atoms vibrate harmonically on a rigid slab, with imaginary modes and those under 50 cm⁻¹ raised to that, which understates the entropy of what is loosely bound.", "°C": [200, 300, 400], "forward": {"rev-vdW-DF2_zero_point_change_to_the_top_eV": -0.01, "rev-vdW-DF2_prefactor_over_the_top_at_300_°C_per_s": "6.0e+12", "log10_rate_constant_per_s": {"rev-vdW-DF2": [11.7, 11.9, 12.1], "r²SCAN+rVV10": [11.5, 11.7, 11.9], "optB88-vdW": [12.3, 12.4, 12.5], "RPBE": [12.0, 12.2, 12.3], "range": [0.8, 0.7, 0.6], "range_without_RPBE": [0.8, 0.7, 0.6]}}, "backward": {"rev-vdW-DF2_zero_point_change_to_the_top_eV": 0.07, "rev-vdW-DF2_prefactor_over_the_top_at_300_°C_per_s": "7.8e+11", "log10_rate_constant_per_s": {"rev-vdW-DF2": [4.3, 5.6, 6.5], "r²SCAN+rVV10": [3.8, 5.2, 6.2], "optB88-vdW": [4.9, 6.1, 6.9], "RPBE": [2.5, 4.2, 5.3], "range": [2.4, 1.9, 1.6], "range_without_RPBE": [1.1, 0.9, 0.7]}}, "from_the_gas": {"about": "Of an ideal gas that is trapped at every collision, and then either leaves or takes this step, on 15 sites a nm².", "collisions_per_site_and_s_at_10_Pa": [9300.0, 8500.0, 7800.0], "log10_chance_per_collision": {"rev-vdW-DF2": [0.0, 0.0, 0.0], "r²SCAN+rVV10": [0.0, 0.0, 0.0], "optB88-vdW": [0.0, 0.0, 0.0], "RPBE": [-0.3, -1.0, -1.6], "range": [0.3, 1.0, 1.6], "range_without_RPBE": [0.0, 0.0, 0.0]}}}, "in_rev-vdW-DF2": {"apart": {"SiH3N(CH3)2*": "N to 1 Ti; Si to 2 Ti; H to 1 Ti", "N(CH3)2*": "N to 1 Ti", "SiH3*": "Si to 3 Si and 2 Ti; H to 1 Ti (×2)"}, "along_the_path": {"before": {"eV_against_the_top_on_the_structures_mesh": 0.0, "parting_N5–Si10_Å": 2.05, "bonded": "N to 1 Ti; Si to 1 Si and 2 Ti; H to 1 Ti"}, "top": {"eV_against_the_top_on_the_structures_mesh": 0.0, "parting_N5–Si10_Å": 2.18, "bonded": "N to 1 Ti; Si to 1 Si and 2 Ti; H to 1 Ti"}, "after": {"eV_against_the_top_on_the_structures_mesh": -0.12, "parting_N5–Si10_Å": 3.08, "bonded": "N to 1 Ti; Si to 1 Si and 1 Ti; H to 1 Ti"}}, "at_the_top": {"bonds_to_the_slab_Å": {"N5–Ti(s)": [2.06], "Si10–Si(s)": [2.47], "Si10–Ti(s)": [2.95, 2.98], "H12–Ti(s)": [1.83]}, "own_bonds_Å": {"C1–N5": 1.48, "N5–C6": 1.48, "N5–Si10": 2.18, "Si10–H11": 1.49, "Si10–H12": 1.72, "Si10–H13": 1.5}, "bader_charge_e": -0.57, "bader_charges_e": {"C1": 0.3, "N5": -1.23, "C6": 0.3, "Si10": 1.91}, "work_function_eV": {"clean": 4.38, "with_it": 4.26}, "d_band_centre_of_the_bonded_atoms_when_clean_eV": 0.95, "largest_move_of_a_slab_atom_Å": 0.18, "wavenumbers_cm-1": "94i 67 89 111 166 186 231 243 277 300 368 428 498 510 772 859 889 927 1011 1029 1067 1088 1110 1198 1383 1406 1414 1429 1433 1447 1522 2098 2131 2889 2895 2945 2950 3010 3021", "structure_Å": "C1 0.00 0.00 2.95; H2 0.91 0.61 3.09; H3 0.29 -0.94 2.46; H4 -0.42 -0.24 3.94; N5 -0.99 0.74 2.13; C6 -1.44 1.91 2.91; H7 -1.82 1.59 3.90; H8 -0.60 2.61 3.07; H9 -2.24 2.45 2.38; Si10 -2.66 -0.60 1.77; H11 -3.53 0.34 2.54; H12 -4.03 -1.64 1.68; H13 -1.96 -1.63 2.60; Ti(s) -0.71 0.91 0.10; Si(s) -2.13 -1.10 -0.59; Ti(s) -4.31 -2.28 -0.02"}}, "run_times": ["a search for a fragment's poses with the learned potential PET-MAD (85 atoms): 958 s on 16 vCPUs (Intel Xeon).", "a search for a step's saddles with the learned potential PET-MAD (85 atoms): 1,331 s on 16 vCPUs (AMD EPYC).", "rev-vdW-DF2 search for a saddle and its ends in our DFT code, with the learned potential PET-MAD choosing the steps (85 atoms): 797 s on 16 vCPUs (Intel Xeon).", "rev-vdW-DF2 relaxation of a slab in our DFT code (72 atoms): 31 s on 16 vCPUs (AMD EPYC).", "rev-vdW-DF2 single point on a slab in our DFT code, with a search for lower electronic states, 3 runs (72 to 85 atoms): 14 to 344 s each on 16 vCPUs (AMD EPYC).", "r²SCAN+rVV10 single point on a slab in our DFT code, with a search for lower electronic states, 2 runs (72 to 85 atoms): 104 to 230 s each on 16 vCPUs (AMD EPYC, Intel Xeon).", "optB88-vdW single point on a slab in our DFT code, with a search for lower electronic states, 2 runs (72 to 85 atoms): 31 to 49 s each on 16 vCPUs (AMD EPYC, Intel Xeon).", "RPBE single point on a slab in our DFT code, with a search for lower electronic states, 2 runs (72 to 85 atoms): 40 to 70 s each on 16 vCPUs (Intel Xeon).", "searches for saddles and their ends with a learned potential, and not DFT (85 atoms): 22 s on one shared H100.", "rev-vdW-DF2 force constants of an adsorbate by finite differences in our DFT code, 3 runs (85 atoms): 321 to 600 s each on 16 vCPUs (AMD EPYC, Intel Xeon)."]}